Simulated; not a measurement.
{"formula": "Ti4Mn3Rh", "space_group": "Pmmm", "property": "orbital make-up of the electronic states", "method": {"name": "r²SCAN, with Löwdin's projections of the states", "program": "our DFT code", "known_error": "In our tests on 61 crystals, our DFT code and VASP agreed within 0.05 eV on a centre and 1 point on a share nine times in ten, but another choice of orbitals often changes a share by 10 to 60% of itself, and typically moves a centre by 0.1 eV, or by 0.3 for an early metal's d and 0.7 for a metal's p."}, "notes": ["Our DFT code projects the states on free atoms' orbitals, made orthogonal by Löwdin's method, and our own script averages over energy, so counts and shares are approximate.", "A shell's centre is the mean energy of the middle 80% of its filled states, over all its element's atoms, and its marks are the means around their 10% and 90% points. Its count includes its share of the bonds, so a formally empty shell has one too.", "Energies are from the Fermi level, and states are counted down to −12 eV, or −17 for Ti 3d. A shell may have gaps between its marks, so its centre is a mean and needn't be a level. Weight in a distant band can pull a mark far out, and the centre too.", "Densities of states are of both spins, and are converged to about 5%, except beside narrow peaks and in dips. Those at the Fermi level are averaged over about 0.1 eV, so beside a steep edge they take in its tail.", "The rest of the states lies in shells that aren't named, such as most elements' outer s, or in no orbital, as between the atoms. Most metals' empty p shells aren't projected on, so their neighbours' counts and shares take in part of that weight.", "The remaining notes are on the crystal's structure and ground state.", "r²SCAN can give a metal moments that are too large, or that the real one lacks, and can choose the wrong order."], "structure": {"cell": {"a": 3.014, "b": 4.302, "c": 8.456}, "sites": [["Ti", "1a", 0, 0, 0], ["Ti", "1c", 0, 0, 0.5], ["Ti", "2r", 0, 0.5, 0.2405], ["Mn", "1f", 0.5, 0.5, 0], ["Mn", "2s", 0.5, 0, 0.2487], ["Rh", "1h", 0.5, 0.5, 0.5]], "relaxed_in": "r²SCAN", "starting_structure": "a calculated one from the Alexandria database"}, "values": {"filled_shells": {"Ti 3d": {"electrons_per_atom": 2.9, "centre_eV": -1.92, "lower_mark_eV": -3.9, "upper_mark_eV": -0.5}, "Mn 3d": {"electrons_per_atom": 6.0, "centre_eV": -1.68, "lower_mark_eV": -3.0, "upper_mark_eV": -0.5}, "Rh 4d": {"electrons_per_atom": 8.3, "centre_eV": -3.58, "lower_mark_eV": -4.6, "upper_mark_eV": -2.0}}, "states_at_the_fermi_level_per_eV_per_atom": 0.59, "mean_states_per_eV_per_atom_in_ranges_from_the_fermi_level": {"−1.5 to 0 eV": 1.22, "−0.3 to 0 eV": 0.81, "0 to 0.3 eV": 0.47, "0 to 1.5 eV": 0.82}, "shares_at_the_fermi_level_percent": {"Mn 3d": 50, "Ti 3d": 31, "Rh 4d": 4, "the rest": 16}, "states_at_the_fermi_level_per_eV_per_atom_of_its_element": {"Ti 3d": 0.37, "Mn 3d": 0.78, "Rh 4d": 0.18}}, "ground_state": {"method": "r²SCAN", "program": "our DFT code", "energy_above_hull_meV_per_atom": 17, "magnetic_order": "ferrimagnetic"}, "notes_on_the_results": {"notes": ["Within 1.5 eV of the Fermi level the density of states, per eV and atom and averaged over about 0.1 eV, is highest (1.89) at the lower end of that range. Within 1.5 eV of the Fermi level it is lowest (0.43) at +0.25 eV.", "The remaining notes are on the crystal's structure and ground state.", "Another structure of this formula, one built by analogy with a form of Ti₄Mn₃Fe, in space group P4/mmm, lies 17 meV per atom below the crystal."]}, "run_times": {"this_property": ["Our DFT code, r²SCAN single point with density of states (8 atoms, 480 k-points, 2,640-point k-mesh for the density of states, spin-polarised): 60 s on 16 vCPUs (AMD EPYC)."]}}